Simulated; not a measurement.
{"formula": "GdGaO3", "space_group": "Pnma", "property": "lattice thermal conductivity", "of": {"temperature_K": 600}, "method": {"name": "the phonons' Boltzmann equation with three-phonon, four-phonon and isotope scattering but none by spins, and wave-like tunnelling between branches, on forces from r²SCAN", "program": "The DFT code, phono3py 4.13 and FourPhonon 1.3, with our own scripts for the force constants"}, "notes": ["The crystal is taken as perfectly ordered, and any mixing of its elements on one kind of site, as in a solid solution, would usually lower the conductivity, and greatly if their masses differ widely.", "The conductivity is a mean over directions, for the perfect lattice as it is at 0 K, whether or not that survives to this temperature.", "The force constants were fitted to the forces in 70 randomly displaced supercells, with Born charges found by perturbation theory with PBEsol, on the crystal as relaxed in that.", "The forces are those of its antiferromagnetic order at 0 K. Heat that the spins carry is left out, and so is their scattering of phonons. In our test at 300 K, MnF₂, MnO and MnTe, and NiO and Fe₂O₃ with a U, came out at 0.7 to 1.4 times their measured conductivities, but Cr₂O₃ at 3.4 times.", "The strongest bonds set the cubic forces' share, which says little of a loosely held atom.", "The carriers' medians are weighted by the heat that each mode carries, and that of the free path needn't be the product of the other two. These medians follow whichever modes still carry the heat, so more scattering can raise them.", "Branches are counted from the lowest at each wavevector.", "The phonons' mesh has 315 wavevectors, and a listed mode's share of the heat is that of all its equivalent wavevectors together. The modes nearest Γ also stand for the longer waves that the mesh misses, so their shares, and those of the lowest frequencies, depend on the mesh.", "Tunnelling between branches is in the conductivity, and is left out of the shares of the heat and of the medians. Tunnelling isn't calculated again for any figure in grains, with one isotope or without four-phonon scattering.", "The grains' walls are taken to scatter every phonon.", "The heat capacity and the diffusivity too are the vibrations' alone.", "Wavevectors q are in the reciprocal axes of the conventional cell.", "The remaining notes are on the crystal's structure and ground state.", "The gap in r²SCAN is typically 20 to 30% too narrow, by our tests.", "r²SCAN can choose the wrong magnetic order, or give one to a crystal that really has none."], "caution": "Some of these results are doubtful; see the notes after them.", "structure": {"cell": {"a": 5.539, "b": 7.613, "c": 5.322}, "sites": [["Gd", "4c", 0.0604, 0.25, 0.4845], ["Ga", "4a", 0, 0, 0], ["O", "4c", 0.4715, 0.25, 0.5965], ["O", "8d", 0.2009, 0.5502, 0.7005]], "relaxed_in": "r²SCAN", "starting_structure": "a calculated one from the Materials Project"}, "values": {"conductivity_W_per_m_K": 3.6, "conductivity_by_axis_W_per_m_K": {"a": 3.2, "b": 3.8, "c": 3.7}, "isotopically_pure_conductivity_W_per_m_K": 3.6, "conductivity_in_100_nm_grains_W_per_m_K": 2.9, "lattice_thermal_diffusivity_mm2_per_s": 1.0, "isochoric_heat_capacity_MJ_per_m3_K": 3.46, "heat_carriers": {"median_free_path_nm": 23, "median_speed_km_per_s": 2.9, "median_lifetime_ps": 6.4, "percent_of_heat_capacity_that_carries_half_the_heat": 0.47}, "frequency_below_which_heat_is_carried_cm-1": {"50%": 64, "90%": 253}, "percent_of_heat_by_frequency_cm-1": {"0 to 50": 35, "50 to 100": 40, "100 to 150": 6, "150 to 200": 5, "200 to 250": 4, "250 to 300": 2, "300 to 350": 1, "350 to 400": 2, "400 to 450": 2, "over 450": 4}, "percent_of_heat_by_branch": {"1": 19, "2": 26, "3": 27, "4": 2, "5": 1, "6": 1, "7 to 60": 24}, "modes_that_carry_the_most_heat": [{"branch": 3, "at": "q = (0, 0, 1/9)", "equivalent_wavevectors": 2, "frequency_cm-1": 43, "speed_km_per_s": 6.0, "lifetime_ps": 31, "percent_of_heat": 6.7}, {"branch": 3, "at": "q = (0, 1/5, 1/9)", "equivalent_wavevectors": 4, "frequency_cm-1": 68, "speed_km_per_s": 5.5, "lifetime_ps": 7.8, "percent_of_heat": 3.1}, {"branch": 3, "at": "q = (1/7, 1/5, 0)", "equivalent_wavevectors": 4, "frequency_cm-1": 75, "speed_km_per_s": 5.3, "lifetime_ps": 7.9, "percent_of_heat": 3.0}, {"branch": 3, "at": "q = (1/7, 1/5, 1/9)", "equivalent_wavevectors": 8, "frequency_cm-1": 84, "speed_km_per_s": 4.8, "lifetime_ps": 5.3, "percent_of_heat": 2.9}, {"branch": 3, "at": "q = (0, 1/5, 0)", "equivalent_wavevectors": 2, "frequency_cm-1": 52, "speed_km_per_s": 5.6, "lifetime_ps": 10, "percent_of_heat": 2.7}, {"branch": 2, "at": "q = (1/7, 0, 0)", "equivalent_wavevectors": 2, "frequency_cm-1": 33, "speed_km_per_s": 3.7, "lifetime_ps": 24, "percent_of_heat": 2.7}, {"branch": 3, "at": "q = (1/7, 0, 0)", "equivalent_wavevectors": 2, "frequency_cm-1": 49, "speed_km_per_s": 5.1, "lifetime_ps": 12, "percent_of_heat": 2.5}, {"branch": 2, "at": "q = (1/7, 0, 1/9)", "equivalent_wavevectors": 4, "frequency_cm-1": 41, "speed_km_per_s": 3.5, "lifetime_ps": 16, "percent_of_heat": 2.5}], "heat_capacity_weighted_anharmonic_linewidth_percent_of_frequency": 5.3, "cubic_forces_at_classical_thermal_displacements_percent_of_harmonic": 20, "four_phonon_percent_of_heat_carrying_phonons_scattering": 10, "tunnelling_percent_of_conductivity": 20}, "ground_state": {"method": "r²SCAN", "program": "dft", "energy_above_hull_meV_per_atom": 24, "magnetic_order": "antiferromagnetic"}, "notes_on_the_results": {"notes": ["The conductivity would be 9% higher without four-phonon scattering, and unchanged in the relaxation-time approximation.", "Our own correction for the longest sound waves, which phono3py's mesh samples poorly, gives 14% of the conductivity.", "At 600 K its phonons are strongly damped. Heat then also shifts their frequencies, which is left out, and can change the value by a third or more.", "A separate calculation of its harmonic spectrum, by frozen waves, found no imaginary mode at its own wavevectors.", "The remaining notes are on the crystal's structure and ground state.", "Learned potentials relaxed some other structures of this formula and put them higher, and DFT didn't calculate them, so one may still be lower."], "on_the_method": {"known_error": "In our test of r²SCAN near 300 K on 7 crystals with such strongly damped phonons, it was typically a factor of 1.4 from the measured value, and mostly too low. None of those was a metal or a magnet, or held hydrogen."}}, "run_times": {"this_property": ["Drawing of randomly displaced supercells: 2 s on 4 vCPUs (AMD EPYC).", "r²SCAN single point, 74 runs (spin-polarised): from 42 s (60 atoms, 6 k-points) to 10 min (100 atoms, 4 k-points) on 16 vCPUs, summing to 2.9 h.", "PBEsol single point (20 atoms, 36 k-points, spin-polarised): 36 s on 4 vCPUs (Intel Xeon).", "PBEsol single point (20 atoms, 200 k-points, spin-polarised): 32 s on 16 vCPUs (Intel Xeon).", "PBEsol relaxation (20 atoms, 36 k-points, spin-polarised, 6 steps): 3.6 min on 4 vCPUs (AMD EPYC).", "PBEsol single point with band energies, 4 runs (20 atoms, 200 k-points, spin-polarised): from 21 s (bands at 27 k-points) to 60 s (bands at 10 k-points) on 16 vCPUs (AMD EPYC), summing to 2.9 min.", "PBEsol DFPT permittivity and Born charges with their ground state (20 atoms, 54 k-points, 192-point k-mesh for the field's response in a reduced basis, spin-polarised): 2.0 min on 16 vCPUs (AMD EPYC).", "phono3py and FourPhonon, phonon Boltzmann transport with three-phonon scattering and randomly sampled four-phonon processes, after a fit of force constants to given forces (20 atoms, 315 three-phonon q-points): 5.2 min on 16 vCPUs (Intel Xeon).", "Together these used 50 vCPU-hours."]}}